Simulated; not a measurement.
{"formula": "Zr6Co16Ge7", "space_group": "Fm-3m", "property": "shifts of the vibrations at Γ with pressure", "method": {"name": "harmonic modes at Γ, from force constants by displacements in r²SCAN, in cells with 2% less and more volume, with the shape and atoms relaxed, in the same magnetic order", "program": "The DFT code, with our own scripts for the modes and their slopes", "known_error": "In our only test on a metal, Sb, the slope was nearly twice the measured one, while in 14 insulators without moments, half of 62 measured slopes, all under 10 cm⁻¹ per GPa, were met within 0.4."}, "notes": ["A Grüneisen parameter is −d ln ν/d ln V, and a slope is that times the frequency over the bulk modulus, both at zero pressure and 0 K.", "In our tests, two codes' Grüneisen parameters differed by up to 0.15 for lines above 170 cm⁻¹, and mostly by up to 0.4 for those from 90 to 150, and none under 90 was compared. For a line near 90 cm⁻¹ that pressure softens fast, they were −5.9 and −4.4.", "In our tests on 20 non-magnetic metals in r²SCAN, 1.5 times the k-points along each axis changed the highest line's Grüneisen parameter by 3% or less in 18, and by 10 and 14% in the other two.", "The k-points can move a metal's low modes far: in our tests a denser mesh raised one by half in one metal, and made a large imaginary one real in another.", "The remaining notes are on the crystal's structure and ground state.", "r²SCAN puts the magnetic metals Cr, Fe and Co too low in energy beside many of their compounds, so one that has been made can seem unstable, most of all where that element is among its competing phases.", "r²SCAN can give a metal moments that are too large, or that the real one lacks, and can choose the wrong order."], "caution": "Some of these results are doubtful; see the notes after them.", "values": {"highest_mode_slope_cm-1_per_GPa": 3.5, "highest_mode_gruneisen_parameter": 1.76, "least_gruneisen_parameter_of_modes_from_50_cm-1": 1.3, "modes": [{"frequency_cm-1": 110, "symmetry": "Eg", "allowed_in": "Raman", "gruneisen_parameter": 1.3, "slope_cm-1_per_GPa": 0.8, "kinetic_energy_and_motion": "Zr 87%"}, {"frequency_cm-1": 124, "symmetry": "T2u", "allowed_in": "neither Raman nor infrared", "gruneisen_parameter": 1.6, "slope_cm-1_per_GPa": 1.2, "kinetic_energy_and_motion": "Ge 48%, Zr 43%"}, {"frequency_cm-1": 130, "symmetry": "T1u", "allowed_in": "infrared", "gruneisen_parameter": 1.9, "slope_cm-1_per_GPa": 1.4, "kinetic_energy_and_motion": "Zr 50%, Ge 38%"}, {"frequency_cm-1": 143, "symmetry": "T1u", "allowed_in": "infrared", "gruneisen_parameter": 1.8, "slope_cm-1_per_GPa": 1.5, "kinetic_energy_and_motion": "Co 43%, Zr 32%, Ge 25%"}, {"frequency_cm-1": 145, "symmetry": "T2u", "allowed_in": "neither Raman nor infrared", "gruneisen_parameter": 1.4, "slope_cm-1_per_GPa": 1.2, "kinetic_energy_and_motion": "Ge 61%, Co 39%"}, {"frequency_cm-1": 151, "symmetry": "T1g", "allowed_in": "neither Raman nor infrared", "gruneisen_parameter": 1.6, "slope_cm-1_per_GPa": 1.4, "kinetic_energy_and_motion": "Zr 59%, Co 41%"}, {"frequency_cm-1": 158, "symmetry": "Eu", "allowed_in": "neither Raman nor infrared", "gruneisen_parameter": 1.4, "slope_cm-1_per_GPa": 1.3, "kinetic_energy_and_motion": "Ge 54%, Co 46%"}, {"frequency_cm-1": 160, "symmetry": "T2g", "allowed_in": "Raman", "gruneisen_parameter": 1.8, "slope_cm-1_per_GPa": 1.7, "kinetic_energy_and_motion": "Co 97%"}, {"frequency_cm-1": 163, "symmetry": "T1u", "allowed_in": "infrared", "gruneisen_parameter": 1.8, "slope_cm-1_per_GPa": 1.7, "kinetic_energy_and_motion": "Ge 47%, Zr 33%, Co 19%"}, {"frequency_cm-1": 172, "symmetry": "A1g", "allowed_in": "Raman", "gruneisen_parameter": 2.6, "slope_cm-1_per_GPa": 2.6, "kinetic_energy_and_motion": "Zr 99%"}, {"frequency_cm-1": 177, "symmetry": "Eu", "allowed_in": "neither Raman nor infrared", "gruneisen_parameter": 1.61, "slope_cm-1_per_GPa": 1.6, "kinetic_energy_and_motion": "Co 99%"}, {"frequency_cm-1": 178, "symmetry": "T1u", "allowed_in": "infrared", "gruneisen_parameter": 1.51, "slope_cm-1_per_GPa": 1.5, "kinetic_energy_and_motion": "Ge 59%, Co 36%"}, {"frequency_cm-1": 178, "symmetry": "T2g", "allowed_in": "Raman", "gruneisen_parameter": 2.36, "slope_cm-1_per_GPa": 2.4, "kinetic_energy_and_motion": "Zr 73%, Co 27%"}, {"frequency_cm-1": 180, "symmetry": "T1g", "allowed_in": "neither Raman nor infrared", "gruneisen_parameter": 1.56, "slope_cm-1_per_GPa": 1.6, "kinetic_energy_and_motion": "Co 62%, Zr 38%"}, {"frequency_cm-1": 185, "symmetry": "T1u", "allowed_in": "infrared", "gruneisen_parameter": 1.58, "slope_cm-1_per_GPa": 1.7, "kinetic_energy_and_motion": "Co 71%, Ge 20%"}, {"frequency_cm-1": 194, "symmetry": "T2g", "allowed_in": "Raman", "gruneisen_parameter": 1.93, "slope_cm-1_per_GPa": 2.1, "kinetic_energy_and_motion": "Co 86%"}, {"frequency_cm-1": 195, "symmetry": "T2u", "allowed_in": "neither Raman nor infrared", "gruneisen_parameter": 1.61, "slope_cm-1_per_GPa": 1.8, "kinetic_energy_and_motion": "Zr 47%, Co 32%, Ge 22%"}, {"frequency_cm-1": 207, "symmetry": "Eg", "allowed_in": "Raman", "gruneisen_parameter": 1.72, "slope_cm-1_per_GPa": 2.0, "kinetic_energy_and_motion": "Co 87%"}, {"frequency_cm-1": 213, "symmetry": "T2g", "allowed_in": "Raman", "gruneisen_parameter": 1.91, "slope_cm-1_per_GPa": 2.3, "kinetic_energy_and_motion": "Co 91%"}, {"frequency_cm-1": 219, "symmetry": "T1u", "allowed_in": "infrared", "gruneisen_parameter": 2.02, "slope_cm-1_per_GPa": 2.5, "kinetic_energy_and_motion": "Ge 48%, Co 27%, Zr 25%; stretches Co–Ge"}, {"frequency_cm-1": 226, "symmetry": "A2u", "allowed_in": "neither Raman nor infrared", "gruneisen_parameter": 1.79, "slope_cm-1_per_GPa": 2.3, "kinetic_energy_and_motion": "Co 76%, Ge 24%"}, {"frequency_cm-1": 229, "symmetry": "T2u", "allowed_in": "neither Raman nor infrared", "gruneisen_parameter": 1.93, "slope_cm-1_per_GPa": 2.5, "kinetic_energy_and_motion": "Co 58%, Ge 36%; stretches Co–Ge"}, {"frequency_cm-1": 235, "symmetry": "T1g", "allowed_in": "neither Raman nor infrared", "gruneisen_parameter": 1.93, "slope_cm-1_per_GPa": 2.6, "kinetic_energy_and_motion": "Co 97%"}, {"frequency_cm-1": 243, "symmetry": "T1u", "allowed_in": "infrared", "gruneisen_parameter": 1.88, "slope_cm-1_per_GPa": 2.6, "kinetic_energy_and_motion": "Ge 63%, Co 20%, Zr 18%"}, {"frequency_cm-1": 263, "symmetry": "A2u", "allowed_in": "neither Raman nor infrared", "gruneisen_parameter": 1.52, "slope_cm-1_per_GPa": 2.3, "kinetic_energy_and_motion": "Co 91%"}, {"frequency_cm-1": 265, "symmetry": "A1g", "allowed_in": "Raman", "gruneisen_parameter": 1.78, "slope_cm-1_per_GPa": 2.7, "kinetic_energy_and_motion": "Co 100%"}, {"frequency_cm-1": 271, "symmetry": "A2u", "allowed_in": "neither Raman nor infrared", "gruneisen_parameter": 1.8, "slope_cm-1_per_GPa": 2.8, "kinetic_energy_and_motion": "Ge 67%, Co 33%; stretches Co–Ge"}, {"frequency_cm-1": 273, "symmetry": "T1u", "allowed_in": "infrared", "gruneisen_parameter": 2.13, "slope_cm-1_per_GPa": 3.3, "kinetic_energy_and_motion": "Co 60%, Ge 40%; stretches Co–Ge"}, {"frequency_cm-1": 282, "symmetry": "A1g", "allowed_in": "Raman", "gruneisen_parameter": 1.37, "slope_cm-1_per_GPa": 2.2, "kinetic_energy_and_motion": "Co 99%"}, {"frequency_cm-1": 283, "symmetry": "Eg", "allowed_in": "Raman", "gruneisen_parameter": 1.72, "slope_cm-1_per_GPa": 2.8, "kinetic_energy_and_motion": "Co 100%; stretches Co–Ge"}, {"frequency_cm-1": 284, "symmetry": "T2u", "allowed_in": "neither Raman nor infrared", "gruneisen_parameter": 1.92, "slope_cm-1_per_GPa": 3.1, "kinetic_energy_and_motion": "Co 62%, Ge 33%; stretches Co–Ge"}, {"frequency_cm-1": 290, "symmetry": "T2g", "allowed_in": "Raman", "gruneisen_parameter": 1.64, "slope_cm-1_per_GPa": 2.7, "kinetic_energy_and_motion": "Co 100%"}, {"frequency_cm-1": 342, "symmetry": "T1u", "allowed_in": "infrared", "gruneisen_parameter": 1.72, "slope_cm-1_per_GPa": 3.4, "kinetic_energy_and_motion": "Co 64%, Ge 36%; stretches Co–Ge"}, {"frequency_cm-1": 343, "symmetry": "Eu", "allowed_in": "neither Raman nor infrared", "gruneisen_parameter": 1.76, "slope_cm-1_per_GPa": 3.5, "kinetic_energy_and_motion": "Co 54%, Ge 46%; stretches Co–Ge"}], "bulk_modulus_GPa": 174}, "structure": {"cell": {"a": 11.574}, "sites": [["Zr", "24e", 0.2907, 0, 0], ["Co", "32f", 0.1206, 0.1206, 0.1206], ["Co", "32f", 0.3258, 0.3258, 0.3258], ["Ge", "4a", 0, 0, 0], ["Ge", "24d", 0, 0.25, 0.25]], "relaxed_in": "r²SCAN", "starting_structure": "a calculated one from the Materials Project"}, "ground_state": {"method": "r²SCAN", "program": "dft", "energy_above_hull_meV_per_atom": 37, "magnetic_order": "antiferromagnetic"}, "notes_on_the_results": {"notes": ["If it's really a metal, free electrons largely hide the infrared lines.", "A separate calculation of its harmonic spectrum, by frozen waves, found no imaginary mode at its own wavevectors."]}, "run_times": {"this_property": ["r²SCAN relaxation in a fixed cell, 3 runs (29 atoms, 6×6×6 k-mesh, spin-polarised): from 71 s (2 steps) to 2.4 min (4 steps) on 16 vCPUs (Intel Xeon), summing to 5.5 min.", "r²SCAN finite-difference Γ-point phonons with their ground state, 3 runs (29 atoms, 6×6×6 k-mesh, spin-polarised): 1.8 h each on 16 vCPUs (Intel Xeon), summing to 5.5 h.", "Together these used 89 vCPU-hours."]}}